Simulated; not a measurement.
{"formula": "TiFeIr2", "space_group": "P4/mmm", "property": "band gap", "method": {"name": "HSE06, without phonons or spin–orbit coupling", "program": "dft", "known_error": "In our tests HSE06 closed several narrow gaps, of up to 0.3 eV, and an optical one of 0.75 eV. A zero can also be false where the real crystal has a lower symmetry."}, "notes": ["The remaining notes are on the crystal's structure and ground state.", "r²SCAN puts the magnetic metals Cr, Fe and Co too low in energy beside many of their compounds, so one that has been made can seem unstable, most of all where that element is among its competing phases.", "r²SCAN can give a metal moments that are too large, or that the real one lacks, and can choose the wrong order."], "values": {"band_gap_eV": 0.0}, "structure": {"cell": {"a": 4.007, "c": 3.475}, "sites": [["Ti", "1a", 0, 0, 0], ["Fe", "1c", 0.5, 0.5, 0], ["Ir", "2e", 0, 0.5, 0.5]], "relaxed_in": "r²SCAN", "starting_structure": "a calculated one from the Alexandria database"}, "ground_state": {"method": "r²SCAN", "program": "dft", "energy_above_hull_meV_per_atom": 11, "band_gap_eV": 0.0, "band_gap_with_spin_orbit_eV": 0.0, "magnetic_order": "antiferromagnetic"}, "run_times": {"this_property": ["HSE06 single point with band energies (8 atoms, 128 k-points, bands at 5 k-points, spin-polarised): 35 s on 16 vCPUs (Intel Xeon).", "HSE06 single point (8 atoms, 128 k-points, spin-polarised): 66 s on 16 vCPUs (Intel Xeon).", "Together these used 27 vCPU-minutes."]}}